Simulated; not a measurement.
{"formula": "Cu2ZnGeSe4", "space_group": "I-42m", "property": "relaxed structure and ground state", "method": {"name": "PBE+D3", "program": "dft", "in_general": "The crystal is relaxed with density functional theory in a plane-wave PAW code, using PBE+D3, with spin. That is PBE, a GGA functional, with the D3(BJ) correction for dispersion forces. DFT starts from a learned potential's guess (PET-MAD or PET-OMat) where that lies near the starting structure, and from the starting structure too where the guess goes far. A few collinear magnetic orders are tried wherever a moment survives, and the relaxation keeps the starting symmetry unless such an order lowers it. All this is at 0 K, for perfectly ordered crystals, without zero-point energy, spin–orbit coupling or a Hubbard U."}, "structure": {"cell": {"a": 5.576, "c": 11.136}, "sites": [["Cu", "4d", 0, 0.5, 0.25], ["Zn", "2a", 0, 0, 0], ["Ge", "2b", 0, 0, 0.5], ["Se", "8i", 0.2464, 0.2464, 0.3697]], "relaxed_in": "PBE+D3", "starting_structure": "a calculated one from the Materials Project", "before_relaxation": {"space_group": "I-42m", "cell": {"a": 5.653, "c": 11.291}, "sites": [["Cu", "4d", 0, 0.5, 0.25], ["Zn", "2a", 0, 0, 0], ["Ge", "2b", 0, 0, 0.5], ["Se", "8i", 0.2456, 0.2456, 0.3699]]}}, "values": {"volume_Å3_per_atom": 21.64, "density_g_per_cm3": 5.57, "formation_energy_eV_per_atom": -0.304, "band_gap_eV": 0.0, "magnetic_order": "none"}, "notes_on_the_results": {"notes": ["Relaxed Cu₂ZnGeSe₄: space group I-42m, 8 atoms in the primitive cell, 21.64 Å³ per atom, 5.57 g/cm³", "Neighbours: Cu has 4 Se at 2.38 Å [CuSe₄ tetrahedron]. Zn has 4 Se at 2.47 Å [ZnSe₄ tetrahedron]. Ge has 4 Se at 2.43 Å [GeSe₄ tetrahedron]. Se has 2 Cu at 2.38 Å, 1 Ge at 2.43 Å and 1 Zn at 2.47 Å. The shortest Cu–Zn distance is 3.94 Å, Cu–Ge 3.94 Å, Cu–Cu 3.94 Å and Zn–Ge 3.94 Å.", "Formation energy: −0.304 eV per atom, from fcc Cu (space group Fm-3m), hcp Zn (space group P6_3/mmc), Ge (space group Fd-3m) and trigonal Se (space group P3_121).", "Magnetism: no moments. No lower state came from starting with parallel spins.", "Band gap (PBE+D3): none, or under 0.05 eV, as the valence and conduction bands touch or nearly do. They are at most 0.01 eV apart, and the search goes no further. The density of states at the Fermi level, averaged over about 0.1 eV, is under 0.02 per eV per atom."]}, "run_times": {"this_calculation": ["PBE+D3 single point, 5 runs (8 atoms): from 10 s (200 k-points, spin-polarised, light settings) to 25 s (600 k-points) on 4 vCPUs, summing to 72 s.", "PBE+D3 relaxation (8 atoms, 245 k-points, 5 steps): 26 s on 4 vCPUs (AMD EPYC).", "PBE+D3 single point with band energies, 2 runs (8 atoms, 245 k-points): 10 s (bands at 3 k-points) and 26 s (bands at 114 k-points) on 4 vCPUs (AMD EPYC).", "PBE+D3 single point with band energies (8 atoms, 245 k-points, bands at 392 k-points): 50 s on 16 vCPUs (Intel Xeon).", "s-dftd3, D3 dispersion energies at several volumes (8 atoms): 1 s on 4 vCPUs (AMD EPYC).", "Together these used 22 vCPU-minutes."]}}